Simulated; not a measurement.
{"formula": "Sr10Cu5W4MoO30", "space_group": "I4/m", "property": "orbital make-up of the electronic states", "method": {"name": "r²SCAN+U (U = 3 eV on Cu, 3 eV on W and 2.7 eV on Mo), with Löwdin's projections of the states", "program": "our DFT code", "known_error": "In our tests on eleven compounds of Cr to Ni, VASP's U, which acts on other orbitals than our DFT code's, gave the d states 1 to 9 points more of the valence edge, in one made the lowest empty state another band's, and moved the d states' centre up by up to 0.4 eV and the anion's p down by up to 0.6 in the five where those were compared, while another choice of orbitals often changes a share by 10 to 60% of itself."}, "notes": ["Our DFT code projects the states on free atoms' orbitals, made orthogonal by Löwdin's method, and our own script averages over energy, so counts and shares are approximate.", "A shell's centre is the mean energy of the middle 80% of its filled states, over all its element's atoms, and its marks are the means around their 10% and 90% points. Its count includes its share of the bonds, so a formally empty shell has one too.", "What a shell has below the lowest energy that is counted, as in the 2s bands of N, O and F, is left out, so its count can be short.", "Energies are from the valence-band top, and states are counted down to −12 eV. A shell may have gaps between its marks, so its centre is a mean and needn't be a level. Weight in a distant band can pull a mark far out, and the centre too.", "The U lowers the filled states of the shell that it acts on and raises the empty ones, so these figures depend on its size.", "The shares of the highest filled and the lowest empty state are means over any states that are degenerate with them. Those within 0.3 eV can differ, since a flatter band nearby can outweigh that state.", "The rest of the states lies in shells that aren't named, such as most elements' outer s, or in no orbital, as between the atoms. Most metals' empty p shells aren't projected on, so their neighbours' counts and shares take in part of that weight.", "The empty d shell of Sr is projected on for the shares, and not for the counts.", "The d shell of Sr is wide enough to take in part of the neighbours' states, so its weight in the filled states can be too high.", "These states are calculated without spin–orbit coupling, which would split W 5d.", "The remaining notes are on the crystal's structure and ground state.", "In our tests on ten oxides and oxychlorides of divalent Cu, the gap in r²SCAN with a U missed measured ones by 0.4 eV on average, and was from 1.0 too narrow to 0.4 too wide.", "r²SCAN+U can choose the wrong magnetic order, or give one to a crystal that really has none."], "caution": "The crystal's structure or ground state is in some doubt; see the notes after the results.", "structure": {"cell": {"a": 5.406, "c": 42.507}, "sites": [["Sr", "4d", 0, 0.5, 0.25], ["Sr", "8g", 0, 0.5, 0.0497], ["Sr", "8g", 0, 0.5, 0.1499], ["Cu", "2a", 0, 0, 0], ["Cu", "4e", 0, 0, 0.1999], ["Cu", "4e", 0, 0, 0.4002], ["W", "4e", 0, 0, 0.0998], ["W", "4e", 0, 0, 0.3001], ["Mo", "2b", 0, 0, 0.5], ["O", "4e", 0, 0, 0.0547], ["O", "4e", 0, 0, 0.145], ["O", "4e", 0, 0, 0.2549], ["O", "4e", 0, 0, 0.3452], ["O", "4e", 0, 0, 0.455], ["O", "8h", 0.2081, 0.2997, 0], ["O", "16i", 0.1989, 0.7067, 0.0998], ["O", "16i", 0.199, 0.7068, 0.3001]], "relaxed_in": "r²SCAN+U (U = 3 eV on Cu, 3 eV on W and 2.7 eV on Mo)", "starting_structure": "a calculated one from the Materials Project"}, "values": {"filled_shells": {"Cu 3d": {"electrons_per_atom": 9.1, "centre_eV": -3.42, "lower_mark_eV": -5.4, "upper_mark_eV": -1.1}, "W 5d": {"electrons_per_atom": 3.0, "centre_eV": -4.56, "lower_mark_eV": -5.8, "upper_mark_eV": -3.0}, "Mo 4d": {"electrons_per_atom": 3.3, "centre_eV": -4.6, "lower_mark_eV": -5.8, "upper_mark_eV": -3.0}, "O 2p": {"electrons_per_atom": 5.1, "centre_eV": -2.56, "lower_mark_eV": -5.2, "upper_mark_eV": -0.8}}, "shares_within_0.3_eV_of_the_valence_band_top_percent": {"O 2p": 65, "Cu 3d": 30, "the rest": 3}, "shares_within_0.3_eV_of_the_conduction_band_bottom_percent": {"Cu 3d": 61, "O 2p": 22, "W 5d": 5, "Mo 4d": 5, "Sr 4d": 1, "the rest": 6}, "shares_of_the_highest_filled_state_percent": {"O 2p": 65, "Cu 3d": 31, "the rest": 3}, "shares_of_the_lowest_empty_state_percent": {"Cu 3d": 54, "O 2p": 21, "Mo 4d": 19, "Sr 4d": 1, "the rest": 5}}, "ground_state": {"method": "r²SCAN+U", "program": "our DFT code", "energy_above_hull_meV_per_atom": 15, "magnetic_order": "antiferromagnetic"}, "notes_on_the_results": {"notes": ["The remaining notes are on the crystal's structure and ground state.", "The electrons with a U may settle in several states, and this is the lowest that a search found in this cell."]}, "run_times": {"this_property": ["Our DFT code, r²SCAN+U single point with density of states, 2 runs (100 atoms, 45 k-points, 198-point k-mesh for the density of states, spin-polarised): 76 to 87 min each on 32 vCPUs.", "Of these, the runs added for the analysis of the shells (methods run: r²SCAN+U) used 41 vCPU-hours.", "Of these, the runs added for the analysis of the band edges (methods run: r²SCAN+U) used 46 vCPU-hours.", "A calculation may also rest on runs that weren't added for it."]}}